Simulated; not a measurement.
{"formula": "C5H3ClCuN2O2", "space_group": "Pc", "property": "orbital make-up of the electronic states", "method": {"name": "r²SCAN+rVV10, with Löwdin's projections of the states", "program": "our DFT code", "known_error": "In our tests on 61 crystals, our DFT code and VASP agreed within 0.05 eV on a centre and 1 point on a share nine times in ten, but another choice of orbitals often changes a share by 10 to 60% of itself, and typically moves a centre by 0.1 eV, or by 0.3 for an early metal's d and 0.7 for a metal's p."}, "notes": ["Our DFT code projects the states on free atoms' orbitals, made orthogonal by Löwdin's method, and our own script averages over energy, so counts and shares are approximate.", "A shell's centre is the mean energy of the middle 80% of its filled states, over all its element's atoms, and its marks are the means around their 10% and 90% points. Its count includes its share of the bonds, so a formally empty shell has one too.", "What a shell has below the lowest energy that is counted, as in the 2s bands of N, O and F, is left out, so its count can be short.", "Energies are from the valence-band top, and states are counted down to −12 eV. A shell may have gaps between its marks, so its centre is a mean and needn't be a level. Weight in a distant band can pull a mark far out, and the centre too.", "The shares of the highest filled and the lowest empty state are means over any states that are degenerate with them. Those within 0.3 eV can differ, since a flatter band nearby can outweigh that state.", "The rest of the states lies in shells that aren't named, such as most elements' outer s, or in no orbital, as between the atoms. Most metals' empty p shells aren't projected on, so their neighbours' counts and shares take in part of that weight.", "The remaining notes are on the crystal's structure and ground state.", "Another structure of this formula may hold other molecules, as an isomer does, and then isn't a form of the same compound.", "r²SCAN binds monovalent Cu in oxides too weakly against divalent Cu and the metal, by about 0.1 eV for each Cu atom in our test against measurement. So it makes Cu₂O unstable against CuO and Cu, though the real one is stable. r²SCAN binds monovalent Cu in halides too weakly against divalent Cu and the metal, by 0.3 to 0.5 eV for each Cu atom in our tests against measurement. So it makes the real CuCl, CuBr and CuI unstable, and halides with less Cu too stable.", "Without a U, the gap in r²SCAN+rVV10 of a compound with moments on an open d shell can be several times too narrow.", "r²SCAN+rVV10 can choose the wrong magnetic order, or give one to a crystal that really has none."], "caution": "The crystal's structure or ground state is in some doubt; see the notes after the results.", "structure": {"cell": {"a": 6.897, "b": 10.375, "c": 9.583, "beta": 107.2}, "sites": [["Cu", "2a", 0, 0.2078, 0], ["Cu", "2a", 0.4452, 0.2798, 0.4653], ["C", "2a", 0.0453, 0.2732, 0.7296], ["C", "2a", 0.1249, 0.2929, 0.6149], ["C", "2a", 0.33, 0.1624, 0.8559], ["C", "2a", 0.4089, 0.1804, 0.739], ["C", "2a", 0.6079, 0.3711, 0.2204], ["C", "2a", 0.6921, 0.0766, 0.4354], ["C", "2a", 0.7117, 0.1755, 0.327], ["C", "2a", 0.7265, 0.3507, 0.1271], ["C", "2a", 0.8307, 0.1558, 0.2361], ["C", "2a", 0.8438, 0.3241, 0.7316], ["O", "2a", 0.5815, 0.1102, 0.5149], ["O", "2a", 0.7285, 0.3726, 0.6197], ["O", "2a", 0.7776, 0.0287, 0.9391], ["O", "2a", 0.8057, 0.3118, 0.8535], ["N", "2a", 0.1492, 0.2095, 0.8503], ["N", "2a", 0.3082, 0.2468, 0.6205], ["N", "2a", 0.6021, 0.2831, 0.3196], ["N", "2a", 0.8382, 0.2443, 0.1367], ["H", "2a", 0.0448, 0.3491, 0.5202], ["H", "2a", 0.4117, 0.1087, 0.9523], ["H", "2a", 0.5536, 0.1397, 0.7419], ["H", "2a", 0.5173, 0.4572, 0.2135], ["H", "2a", 0.7295, 0.4204, 0.0443], ["H", "2a", 0.9195, 0.069, 0.2427], ["Cl", "2a", 0.2389, 0.0991, 0.1644], ["Cl", "2a", 0.2608, 0.4553, 0.3769]], "relaxed_in": "r²SCAN+rVV10", "starting_structure": "a measured one from the Crystallography Open Database"}, "values": {"filled_shells": {"Cu 3d": {"electrons_per_atom": 9.3, "centre_eV": -2.12, "lower_mark_eV": -4.2, "upper_mark_eV": -0.6}, "C 2p": {"electrons_per_atom": 2.2, "centre_eV": -5.7, "lower_mark_eV": -9.1, "upper_mark_eV": -1.9}, "O 2p": {"electrons_per_atom": 4.7, "centre_eV": -3.6, "lower_mark_eV": -7.6, "upper_mark_eV": -1.1}, "N 2p": {"electrons_per_atom": 3.2, "centre_eV": -5.28, "lower_mark_eV": -8.9, "upper_mark_eV": -2.3}, "H 1s": {"electrons_per_atom": 0.6, "centre_eV": -6.31, "lower_mark_eV": -8.8, "upper_mark_eV": -3.9}, "Cl 3p": {"electrons_per_atom": 5.6, "centre_eV": -1.53, "lower_mark_eV": -3.3, "upper_mark_eV": -0.6}}, "shares_within_0.3_eV_of_the_valence_band_top_percent": {"Cu 3d": 30, "Cl 3p": 21, "O 2p": 19, "N 2p": 17, "C 2p": 5, "H 1s": 1, "the rest": 8}, "shares_within_0.3_eV_of_the_conduction_band_bottom_percent": {"Cu 3d": 54, "N 2p": 13, "Cl 3p": 11, "O 2p": 9, "C 2p": 4, "H 1s": 1, "the rest": 7}, "shares_of_the_highest_filled_state_percent": {"Cu 3d": 28, "Cl 3p": 21, "O 2p": 19, "N 2p": 17, "C 2p": 6, "H 1s": 1, "the rest": 8}, "shares_of_the_lowest_empty_state_percent": {"Cu 3d": 52, "N 2p": 14, "Cl 3p": 10, "O 2p": 10, "C 2p": 5, "H 1s": 1, "the rest": 7}}, "ground_state": {"method": "r²SCAN+rVV10", "program": "our DFT code", "energy_above_hull_meV_per_atom": 222, "magnetic_order": "antiferromagnetic", "kind_of_order_is_decided_in_this_method": false}, "notes_on_the_results": {"notes": ["The remaining notes are on the crystal's structure and ground state.", "Another structure of this formula, a measured one (COD 4305661) in space group Pbcm, lies 22 meV per atom below the crystal.", "The magnetic order is undecided, since the lowest states are too close to rank with confidence.", "The gap depends on the order: in r²SCAN+rVV10 and on the same k-points, another state, with a net moment of 0.5 μB per formula unit, has a gap that is 0.06 eV narrower."]}, "run_times": {"this_property": ["Our DFT code, r²SCAN+rVV10 single point with density of states (56 atoms, 36 k-points, 324-point k-mesh for the density of states, spin-polarised): 15 min on 16 vCPUs (AMD EPYC)."]}}